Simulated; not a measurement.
{"formula": "Co21Ge2B6", "space_group": "Fm-3m", "property": "magnetocrystalline anisotropy and orbital moments", "method": {"name": "r²SCAN with spin–orbit coupling, by second variation with a local stand-in for r²SCAN's exchange–correlation kernel in the spins' response", "program": "dft", "known_error": "We haven't tested its orbital moments against measurements."}, "notes": ["Orbital moments are means over a site's atoms, within atomic spheres, in second variation, and positive where parallel to the atom's spin.", "The finest k-mesh has 125 points, with 156 empty bands and a smearing of 0.1 eV.", "An element's sites are numbered as they come in the structure.", "The remaining notes are on the crystal's structure and ground state.", "r²SCAN puts the magnetic metals Cr, Fe and Co too low in energy beside many of their compounds, so one that has been made can seem unstable, most of all where that element is among its competing phases.", "r²SCAN can give a metal moments that are too large, or that the real one lacks, and can choose the wrong order."], "values": {"anisotropy_constant_MJ_per_m3": null, "spin_magnetisation_T": 1.05, "orbital_moments_μB": {"spins along a": {"Co1": 0.088, "Co2": 0.028, "Co3": 0.066}}}, "measured": ["Measured: saturation moment per atom 0.406 μB (tau (Cr23C6 type), per Co atom, extrapolated to 0 K and infinite field).", "Measured: saturation moment per atom 0.406 μB (Cr23C6 type)."], "structure": {"cell": {"a": 10.384}, "sites": [["Co", "4a", 0, 0, 0], ["Co", "32f", 0.3802, 0.3802, 0.3802], ["Co", "48h", 0, 0.1698, 0.1698], ["Ge", "8c", 0.25, 0.25, 0.25], ["B", "24e", 0.2787, 0, 0]], "relaxed_in": "r²SCAN", "starting_structure": "a calculated one from the Materials Project"}, "ground_state": {"method": "r²SCAN", "program": "dft", "energy_above_hull_meV_per_atom": 27, "magnetic_order": "ferromagnetic"}, "notes_on_the_results": {"notes": ["Spin–orbit coupling is added to the collinear state by second variation. In r²SCAN the spin moments within atomic spheres are Co1 2.10, Co2 0.79, Co3 1.59, Ge −0.03, B −0.09 μB.", "The crystal and its order are cubic, so to second order in the coupling no direction is favoured. The fourth-order constant that is left isn't calculated. In a metal it is usually some hundredths of a MJ/m³, but can be much more where an atom has a large orbital moment."]}, "run_times": {"this_property": ["r²SCAN single point with force-theorem magnetic anisotropy (29 atoms, 5×5×5 k-mesh, spin-polarised): 45 s on 16 vCPUs (AMD EPYC)."]}}